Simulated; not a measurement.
{"formula": "TaIr3", "space_group": "Pm-3m", "property": "core-level shift in X-ray photoemission", "of": {"line": "Ta 4f", "reference": "tantalum, in space group 229"}, "method": {"name": "r²SCAN without spin–orbit coupling, with a core electron lifted to the Fermi level on one atom in a supercell of 32 atoms, and the valence electrons relaxed (ΔSCF). Our own script subtracts the reference crystal's result", "program": "VASP 6.6.1", "known_error": "In our tests on 43 lines of metals it missed the measured shifts by 0.3 eV on average, and Pd's and Pt's in intermetallics were about 0.6 too high."}, "notes": ["A positive shift is a higher binding energy than the reference's. The initial-state part is from the level's depth in the ground state, and the screening part is positive where the hole is screened less well than in the reference. Satellites, vibrations and surfaces are left out.", "The level's depth is from the crystal's own cell, and the screening part from two runs of the supercell with the same settings, with the hole and without. There the hole's atom is a species of its own, and the others may have softer PAW files.", "The reference was calculated at its measured structure."], "values": {"binding_energy_from_the_fermi_level_eV": 23.49, "binding_energy_shift_eV": 1.89, "initial_state_part_eV": 1.62, "screening_part_eV": 0.28, "counted_from": "the Fermi level", "reference_counted_from": "the Fermi level"}, "structure": {"cell": {"a": 3.898}, "sites": [["Ta", "1a", 0, 0, 0], ["Ir", "3c", 0, 0.5, 0.5]], "relaxed_in": "r²SCAN", "starting_structure": "a measured one from the Crystallography Open Database"}, "ground_state": {"method": "r²SCAN", "program": "our DFT code", "energy_above_hull_meV_per_atom": 0, "magnetic_order": "none"}, "run_times": {"this_property": ["VASP, r²SCAN ground state with its core levels, 2 runs: 19 s (1 atom, 23×23×23 k-mesh) and 29 s (4 atoms, 3,456 k-points) on 16 vCPUs (AMD EPYC).", "VASP, r²SCAN ΔSCF core-level binding energy from a ground state and a core-hole run, 2 runs: 4.3 min (32 atoms, 54 k-points) and 5.0 min (27 atoms, 4×4×4 k-mesh) on 16 vCPUs.", "Together these used 2.7 vCPU-hours.", "Its runs, timed or not, include those on its reference."]}}